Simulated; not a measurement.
{"formula": "Ti3Co2Pt", "space_group": "P4/mmm", "property": "plasma frequency and Fermi velocity", "method": {"name": "r²SCAN", "program": "The DFT code and BoltzTraP2 26.3.1", "known_error": "In our tests on 28 metals, its plasma frequencies missed the measured ones by 13% in the median and were mostly too high, most of all in the magnets Fe and FeSn, at 1.7 and 2.6 times the measured."}, "notes": ["BoltzTraP2 interpolated the bands from 216 irreducible k-points. The sums over the Fermi surface are at 300 K, without spin–orbit coupling. The plasma frequency is Drude's, unscreened. All electrons are taken to have one mean free path λ, which isn't calculated. Correlations that make electrons heavier are left out.", "These are the figures of the magnetic order that is given, and can change much with that order.", "The remaining notes are on the crystal's structure and ground state.", "r²SCAN puts the magnetic metals Cr, Fe and Co too low in energy beside many of their compounds, so one that has been made can seem unstable, most of all where that element is among its competing phases.", "r²SCAN can give a metal moments that are too large, or that the real one lacks, and can choose the wrong order."], "caution": "The crystal's structure or ground state is in some doubt; see the notes after the results.", "structure": {"cell": {"a": 3.076, "c": 9.015}, "sites": [["Ti", "1a", 0, 0, 0], ["Ti", "2g", 0, 0, 0.3209], ["Co", "2h", 0.5, 0.5, 0.1649], ["Pt", "1d", 0.5, 0.5, 0.5]], "relaxed_in": "r²SCAN", "starting_structure": "a calculated one from the Alexandria database"}, "values": {"plasma_frequency_eV": 4.02, "rms_fermi_velocity_1e5_m_per_s": 3.12, "resistivity_times_mean_free_path_1e-16_ohm_m2": 10.5, "lowest_plasma_frequency_eV": 2.73, "highest_plasma_frequency_eV": 4.53, "resistivity_times_mean_free_path_along_best_axis_1e-16_ohm_m2": 8.42, "resistivity_times_mean_free_path_along_worst_axis_1e-16_ohm_m2": 20.5, "spin_polarisation_of_current_percent": 7}, "ground_state": {"method": "r²SCAN", "program": "dft", "energy_above_hull_meV_per_atom": 48, "magnetic_order": "ferromagnetic", "kind_of_order_is_decided_in_this_method": false}, "notes_on_the_results": {"notes": ["The plasma frequency is 4.53 eV in the ab plane and 2.73 along c, with a root mean square of 4.02.", "The resistivity times λ is 8.42 × 10⁻¹⁶ Ω m² in the ab plane and 20.5 along c, with a harmonic mean of 10.5.", "The mean plasma frequency is 2.94 eV for the majority spin and 2.74 eV for the minority spin, which add in squares. In these sums the two spins have 0.68 and 0.22 states per eV and atom, with root-mean-square velocities of 2.63 and 4.28 × 10⁵ m/s. With one relaxation time, the current's spin polarisation is 7%, in favour of the majority spin.", "The remaining notes are on the crystal's structure and ground state.", "The crystal's relaxation moved far from the starting structure.", "The magnetic order is undecided, since the lowest states are too close to rank with confidence."]}, "run_times": {"this_property": ["r²SCAN single point with band energies (6 atoms, 1,014 k-points, bands at 98 k-points, spin-polarised): 25 s on 4 vCPUs (AMD EPYC).", "r²SCAN single point with band energies, 2 runs (6 atoms, 1,014 k-points, spin-polarised): 12 s (bands at 216 k-points) and 14 s (bands at 320 k-points) on 16 vCPUs (AMD EPYC).", "BoltzTraP2, band interpolation and Boltzmann transport, 2 runs (6 atoms, 11 bands): 6 s (98 irreducible k-points) and 10 s (216 irreducible k-points) on 4 vCPUs (AMD EPYC).", "Together these used 9.7 vCPU-minutes."]}}